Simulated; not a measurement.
{"formula": "Rb2NaMoF6", "space_group": "Fm-3m", "property": "lattice thermal conductivity", "of": {"temperature_K": 600}, "method": {"name": "the phonons' Boltzmann equation with three-phonon, four-phonon and isotope scattering but none by spins, and wave-like tunnelling between branches, on forces from r²SCAN+U", "program": "The DFT code, phono3py 4.13 and FourPhonon 1.3, with our own scripts for the force constants", "known_error": "In our tests near 300 K, some in PBEsol, crystals that were too anharmonic for this method or had imaginary modes came out at 0.3 to 4 times the measured value."}, "notes": ["The forces are those of the ferromagnetic state that was calculated, at 0 K. Heat that the spins carry is left out, and so is their scattering of phonons. That scattering would lower the lattice's part, above all where the spins are disordered. In our test at 300 K, MnF₂, MnO and MnTe, and NiO and Fe₂O₃ with a U, came out at 0.7 to 1.4 times their measured conductivities, but Cr₂O₃ at 3.4 times.", "Wavevectors q are in the reciprocal axes of the conventional cell.", "The remaining notes are on the crystal's structure and ground state.", "The gap in r²SCAN+U may be too narrow, but a U on Mo or W can also open a gap in a crystal that is really a metal.", "r²SCAN+U can choose the wrong magnetic order, or give one to a crystal that really has none."], "caution": "Some of these results are doubtful; see the notes after them.", "values": {"conductivity_W_per_m_K": null}, "structure": {"cell": {"a": 8.618}, "sites": [["Rb", "8c", 0.25, 0.25, 0.25], ["Na", "4a", 0, 0, 0], ["Mo", "4b", 0.5, 0.5, 0.5], ["F", "24e", 0.2607, 0, 0]], "relaxed_in": "r²SCAN+U (U = 2.7 eV on Mo)", "starting_structure": "a measured one from the Crystallography Open Database"}, "ground_state": {"method": "r²SCAN+U", "program": "dft", "energy_above_hull_meV_per_atom": 0, "magnetic_order": "ferromagnetic", "kind_of_order_is_decided_in_this_method": false}, "notes_on_the_results": {"notes": ["The conductivity isn't settled, since in displacements as large as thermal motion's at 600 K the cubic forces are 32.3% of the harmonic ones, and we trust force constants of the lattice at rest only up to 30%. The fitted force constants give no imaginary phonon.", "Its phonons' widths are on average 27.1% of their frequencies, counting none as over 100%, where we trust this perturbation theory only up to 8%. Without four-phonon scattering, whose calculated rates are unsure once they are so high, the mean width would be 9.0%. The solution itself came to 0.72 W/(m K), as a mean over directions. That and the figures below may be far off, and count as no values. In our tests, crystals that were too anharmonic mostly came out at 0.4 to 0.9 times their measured conductivities, but CuI at 4 times. The force constants were fitted to the forces in 52 randomly displaced supercells, with Born charges found by perturbation theory with PBEsol+U, on the crystal as relaxed in that, with a U of 4.38 eV on Mo.", "The heat capacity is 2.51 MJ/(m³ K). In displacements as large as classical thermal motion's, the cubic forces are 32% of the harmonic ones. The strongest bonds set that figure, which says little of a loosely held atom. Over all the modes, most of which carry little heat, the phonons' widths are on average 27.1% of their frequencies, and would be 9.0% without four-phonon scattering. Four-phonon collisions make 37% of the scattering of those that carry the heat.", "Half of the heat is carried by phonons below 41 cm⁻¹, and nine tenths below 223, in a spectrum that reaches 536 and whose widest gap runs from 280 to 447. Half is carried by free paths of over 4.3 nm, in modes that hold 0.90% of the heat capacity. Half is carried by phonons that are faster than 2.1 km/s, and half by those that live longer than 2.1 ps. These medians follow whichever modes still carry the heat, so more scattering can raise them.", "By frequency, in steps of 50 cm⁻¹ from zero, the shares of the heat are 61, 17, 3, 2, 11 and 2%, with 3% above 300. By branch, counted from the lowest at each wavevector, the first 6 carry 27, 26, 20, 1, 1 and 1%, and the other 24 together 24%.", "These are the 8 modes with the largest shares of the heat on this mesh of 729 wavevectors, each with its number of equivalent wavevectors, its frequency, speed and lifetime, and their joint share: branch 3 at q = (1/9, 1/9, 1/9), ×8, 31 cm⁻¹, 4.0 km/s, 5.1 ps, 10.9%; branch 3 at q = (2/9, 0, 0), ×6, 38 cm⁻¹, 4.1 km/s, 3.7 ps, 5.9%; branch 1 at q = (1/9, 1/9, 1/9), ×8, 20 cm⁻¹, 2.5 km/s, 5.0 ps, 4.4%; branch 2 at q = (1/9, 1/9, 1/9), ×8, 20 cm⁻¹, 2.5 km/s, 5.0 ps, 4.4%; branch 2 at q = (1/3, 1/9, 1/9), ×24, 34 cm⁻¹, 2.3 km/s, 2.7 ps, 4.1%; branch 1 at q = (1/3, 1/9, 1/9), ×24, 33 cm⁻¹, 2.2 km/s, 2.6 ps, 3.6%; branch 2 at q = (2/9, 2/9, 0), ×12, 33 cm⁻¹, 2.4 km/s, 3.3 ps, 3.0%; branch 1 at q = (1/3, 1/3, 1/9), ×24, 41 cm⁻¹, 2.0 km/s, 2.4 ps, 2.5%. The modes nearest Γ also stand for the longer waves that the mesh misses, so their shares, and those of the lowest frequencies, depend on the mesh. The four-phonon rates are sampled at random, so the lifetime and share of a mode that is scattered mostly that way can be far off.", "It would be 64% higher without four-phonon scattering, the same with one isotope of each element, and the same by relaxation times. Tunnelling between modes gives 48% of it, or 0.34 W/(m K), which is left out of the shares of the heat above. Our own correction for the longest sound waves, which phono3py's mesh samples poorly, gives 7% of the conductivity. In grains of 100 nm, whose walls scatter every phonon, it is 0.69 W/(m K), or 96% as much. That includes 0.34 W/(m K) of tunnelling, which was calculated again with the walls' scattering added to the modes' widths. Of the heat in those grains, tunnelling aside, half is carried below 46 cm⁻¹ and nine tenths below 229, and the lowest three branches carry 71%. Tunnelling isn't calculated again for the mean values without four-phonon scattering and with one isotope of each element, but is held at 0.34 W/(m K).", "By the fitted force constants, the lowest optical mode at Γ is 53 cm⁻¹, with 100% of its kinetic energy on F; and the lowest mode of the waves that double the cell, at X, is 58 cm⁻¹, moving the atoms mostly across the wavevector, with 100% of its kinetic energy on F. A mode can be low because its atoms are heavy, so these shares needn't show which atom is held most loosely.", "At 600 K its phonons are strongly damped. Heat then also shifts their frequencies, which is left out, and can change the value by a third or more.", "A separate calculation of its harmonic spectrum, by frozen waves, found no imaginary mode at its own wavevectors.", "The remaining notes are on the crystal's structure and ground state.", "The magnetic order is undecided, since the lowest states are too close to rank with confidence.", "The gap depends on the order: in r²SCAN+U and on the same k-points, another state, with opposed spins and no net moment, has a gap that is 0.12 eV wider."]}, "run_times": {"this_property": ["Drawing of randomly displaced supercells: 1 s on 4 vCPUs (Intel Xeon).", "r²SCAN+U single point, 40 runs (spin-polarised): from 8 s (50 atoms, 4 k-points) to 22 s (50 atoms, 9 k-points) on 16 vCPUs (AMD EPYC), summing to 8.5 min.", "r²SCAN+U single point, 16 runs (spin-polarised): from 17 s (30 atoms, 2×2×2 k-mesh) to 25 s (40 atoms, 4 k-points) on 4 vCPUs (AMD EPYC), summing to 5.7 min.", "PBEsol+U single point, 2 runs (10 atoms, spin-polarised): 6 s (4×4×4 k-mesh) and 8 s (6×6×6 k-mesh) on 4 vCPUs (AMD EPYC).", "PBEsol+U relaxation (10 atoms, 4×4×4 k-mesh, spin-polarised, 5 steps): 8 s on 4 vCPUs (AMD EPYC).", "PBEsol+U single point with band energies, 3 runs (10 atoms, 6×6×6 k-mesh, spin-polarised): from 9 s (bands at 12 k-points) to 11 s (bands at 15 k-points) on 4 vCPUs (AMD EPYC), summing to 31 s.", "PBEsol+U DFPT permittivity and Born charges with their ground state (10 atoms, 4×4×4 k-mesh, further k-points of its own for the field's response, spin-polarised): 24 s on 4 vCPUs (AMD EPYC).", "phono3py and FourPhonon, phonon Boltzmann transport with three-phonon scattering and randomly sampled four-phonon processes, after a fit of force constants to given forces (10 atoms, 729 three-phonon q-points): 51 s on 16 vCPUs (AMD EPYC).", "Together these used 3.0 vCPU-hours."]}}